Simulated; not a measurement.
{"formula": "NbV2Ir", "space_group": "Ama2", "property": "electric field gradients and quadrupole couplings", "method": {"name": "r²SCAN", "program": "dft", "known_error": "These runs use's own PAW data, which differ from the ground state's."}, "notes": ["The gradients are for atoms at rest. Vzz is the tensor's principal value of largest size. A coupling is the size of eQVzz/h, for the isotope's tabulated quadrupole moment Q (Stone, IAEA, INDC(NDS)-0833, 2021). A site's number counts its element's sites in the structure's order.", "Spin–orbit coupling is left out, which can move the gradients at and beside Ir. In our tests it moved some heavy elements' by next to nothing, and Bi's in Bi₂Se₃ by over half."], "caution": "Some of these results are doubtful; see the notes after them.", "values": {"sites": {"Nb": {"Vzz_1e21_V_per_m2": 10.6, "asymmetry": 0.1, "isotope": "93Nb", "quadrupole_coupling_size_MHz": 82.3, "highest_NQR_line_MHz": 13.7}, "V1": {"Vzz_1e21_V_per_m2": -0.65, "asymmetry": 0.19, "isotope": "51V", "quadrupole_coupling_size_MHz": 0.823, "highest_NQR_line_MHz": 0.176}, "V2": {"Vzz_1e21_V_per_m2": 0.65, "asymmetry": 0.73, "isotope": "51V", "quadrupole_coupling_size_MHz": 0.822, "highest_NQR_line_MHz": 0.166}, "Ir": {"Vzz_1e21_V_per_m2": -1.35, "asymmetry": 0.03, "Vzz_axis": "at 22° to its shortest bond (to V)", "isotope": "191Ir", "quadrupole_coupling_size_MHz": 26.6, "highest_NQR_line_MHz": 13.3}}}, "structure": {"cell": {"a": 4.892, "b": 6.943, "c": 6.935}, "sites": [["Nb", "4b", 0.25, 0.1283, 0], ["V", "4a", 0, 0, 0.3775], ["V", "4b", 0.25, 0.3774, 0.2477], ["Ir", "4b", 0.25, 0.2449, 0.624]], "relaxed_in": "r²SCAN", "starting_structure": "a calculated one from the Open Quantum Materials Database"}, "ground_state": {"method": "r²SCAN", "program": "dft", "energy_above_hull_meV_per_atom": 55, "magnetic_order": "none"}, "notes_on_the_results": {"notes": ["Among the atoms of Ir, Vzz lies along 2 different directions.", "By Löwdin's projections in the DFT code, Ir's d orbitals hold 7.84 electrons, and dxy + dx²−y² − (dxz + dyz)/2 − dz² is −0.01, with z along the axis of Vzz. These counts move charge from anions to cations, so they compare only between sites with like neighbours, and to about 0.03 electron. A positive imbalance makes Vzz more positive, but uneven p orbitals, which aren't counted, often outweigh it.", "The gradient at Ir is less sure than the known error says.", "At Nb, V1 and V2, a coarser mesh of k-points may change the gradient by up to a quarter, or by 0.04 × 10²¹ V/m² where it is small."]}, "run_times": {"this_property": ["r²SCAN single point with electric field gradients (8 atoms, 3,380 k-points): 1.7 min on 4 vCPUs (Intel Xeon).", "r²SCAN single point with electric field gradients on a coarser k-mesh as a check (8 atoms, 1,458 k-points): 59 s on 4 vCPUs (Intel Xeon).", "r²SCAN single point (8 atoms, 700 k-points): 50 s on 4 vCPUs (AMD EPYC).", "Together these used 14 vCPU-minutes."]}}